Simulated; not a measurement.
{"material": "Pm-3m ScPt(111) on R-3m Pt₃Te₄(0001)", "family": "joints between two conductors", "design": {"substrate": "Pt3Te4", "film": "ScPt", "fit": 1}, "method": "One abrupt interface between two stoichiometric slabs in vacuum, at 0 K, with the film strained to the substrate. Indices are on the axes of each space group's standard setting. Each crystal was relaxed beforehand in r²SCAN+rVV10 in VASP. The learned potential PET-MAD ranked its faces and endings, and with D3 chose the arrangement, and but for magnetic metals and some other magnets set the film's thinning and inner displacements and each slab's far face, which DFT holds as they are. r²SCAN+rVV10 in our DFT code (PAW, 480 eV, dipole correction) relaxed up to 6 Å on each side of the interface, and the same atoms of each slab alone, for up to three pairs of endings. The values are those of the pair with the highest work of separation less the cost of its two cuts, which is the potential's less what the bare slabs gain in DFT.", "check_against_measurements": {"summary": "The works were compared with published values for 30 pairs. The 6 pairs of solid elements, whose values rest on estimated surface energies, were 0.27 J/m² off (root mean square), but the 24 of a metal on a carbide, nitride or boride, mostly measured as liquid drops and then raised by 28% (the median by which the solid metals' calculated surface energies exceed their liquids' measured surface tensions), were 1.3 J/m² too high on average, and their differences hardly beat predicting none (1.15 against 1.26 J/m²). The work functions of 41 faces, nearly all of elements, were 0.31 eV off, and 0.11 eV too low on average. Works between other compounds, and the distance, are unchecked. About a fifth of the library was added after this comparison: most of its magnets, ordered alloys and semimetals, every crystal of over 24 atoms, and those with Pr, Nd or a noble gas.", "properties": {"work of separation": {"bar": "missed, with an error in a change of 1.18 J/m², against a bar of 0.45 and 1.44 for predicting no change", "least_change_taken_as_resolved": "1.45 J/m²"}, "contact potential": {"bar": "missed, with an error in a change of 0.41 eV, against a bar of 0.30 and 0.82 for predicting no change", "least_change_taken_as_resolved": "0.45 eV"}}}, "warnings": ["Nothing tests how far the two crystals would react in time, or whether this interface could be grown. Other faces, endings or oxygen contents can give very different values."], "substrate": {"formula": "Pt3Te4", "space_group": "R-3m", "lattice_lengths_A": [3.997, 3.997, 36.232], "face": "(0001)", "cells_in_the_ending": 1, "outer_planes_before_relaxing": "Te, Pt at 1.2 Å, Pt at 2.7 Å", "on_the_relaxed_bare_face": "each element's outermost atom lies at a depth of 0.0 Å for Te and 1.2 Å for Pt", "bare_work_function_eV": 4.77}, "film": {"formula": "ScPt", "space_group": "Pm-3m", "lattice_lengths_A": [3.282, 3.282, 3.282], "face": "(111)", "cells_in_the_ending": 1, "outer_planes_before_relaxing": "Sc, Pt at 0.9 Å, Sc at 1.9 Å, Pt at 2.8 Å", "on_the_relaxed_bare_face": "each element's outermost atom lies at a depth of 0.0 Å for Sc and 1.0 Å for Pt", "note": "The lattice lengths are the unstrained crystal's, and the bare levels the strained film's.", "bare_work_function_eV": 2.77}, "fit": "3 cells of ScPt(111) on 4 of Pt₃Te₄(0001), with [11-2] along [1-210], in 55.3 Å² and 70 atoms; the film is strained by −0.6% and −0.6% in the plane and +0.7% along its normal", "values": {"work_of_separation_J_per_m2": 1.63, "shortest_distance_across_A": 2.74, "contact_potential_eV": -2.0}, "standard_errors": {}, "definitions": {"work_of_separation_J_per_m2": "The energy to part the interface into two relaxed slabs, with the film still strained.", "shortest_distance_across_A": "The shortest distance between an atom of the substrate and one of the film.", "contact_potential_eV": "The film's work function less the substrate's, on the bare faces that join."}, "search": ["the learned potential PET-MAD, with D3's dispersion, relaxed 32 placings of 4 pairs of endings, and has a work of separation of 1.74 J/m² for this one", "Pt₃Te₄ ends, before relaxing and in one cell of its face, in Te, Pt at 1.2 Å, Pt at 2.7 Å", "ScPt ends, before relaxing and in one cell of its face, in Sc, Pt at 0.9 Å, Sc at 1.9 Å, Pt at 2.8 Å"], "other_endings": ["in the same DFT with ScPt ending in Pt, Sc at 0.9 Å, Pt at 1.9 Å, Sc at 2.8 Å, which ranks 0.17 J/m² behind: contact potential −0.41 eV and work of separation 1.47 J/m², with a bare work function of 4.36 eV for ScPt and Pt–Te nearest across (its joined cell's furthest atom, of Pt, moved 0.44 Å)", "in the same DFT with Pt₃Te₄ ending in Te, Pt at 1.4 Å, Te at 2.8 Å, which ranks 0.24 J/m² behind: contact potential −1.90 eV and work of separation 1.39 J/m², with a bare work function of 4.67 eV for Pt₃Te₄ and Sc–Te nearest across (its joined cell's furthest atom, of Te, moved 0.71 Å; less sure, for a slab that may have changed form)"], "bonding": "shortest distance across 2.74 Å (Sc–Te, the film's atom first); contacts within 1.17 times their covalent radii and 0.7 Å of both atoms' shortest: Sc–Te 18.1 per nm² at 2.74–3.44 Å, Pt–Te 5.4 per nm² at 2.87–2.97 Å, Sc–Pt 5.4 per nm² at 3.13–3.14 Å", "structure": {"cell_A": [[7.994, 0.0, 0.0], [-3.997, 6.923, 0.0], [0.0, 0.0, 38.4]], "symbols": "Te Pt Te Te Pt Pt Te Te Pt Te Te Pt Pt Te Te Pt Te Te Pt Pt Te Te Pt Te Te Pt Pt Te Pt Sc Pt Sc Pt Sc Pt Sc Pt Sc Pt Sc Pt Sc Pt Sc Pt Sc Pt Sc Pt Sc Pt Sc Pt Sc Pt Sc Pt Sc Pt Sc Pt Sc Pt Sc Pt Sc Pt Sc Pt Sc", "substrate_atoms": 28, "positions_from_the_learned_potential_A": [[-0.01, 2.3, 7.58], [1.99, 1.15, 8.99], [1.99, 3.46, 10.37], [0.0, 2.31, 13.09], [2.04, 1.18, 14.35], [-3.83, 6.87, 15.81], [-0.01, 2.31, 16.8], [-2.01, 5.76, 7.58], [-0.01, 4.61, 8.99], [-0.01, 6.92, 10.37], [-2.03, 5.8, 13.15], [-0.03, 4.64, 14.35], [5.87, 3.35, 15.81], [-1.74, 5.46, 17.27], [3.99, 2.3, 7.58], [5.98, 1.15, 8.99], [5.98, 3.46, 10.37], [4.04, 2.32, 13.15], [5.99, 1.11, 14.34], [0.0, 6.92, 15.82], [3.6, 2.23, 17.26], [1.99, 5.76, 7.58], [3.99, 4.61, 8.99], [3.99, 6.92, 10.37], [1.98, 5.73, 13.14], [3.99, 4.62, 14.38], [1.96, 3.62, 15.81], [2.14, 6.08, 17.21], [2.62, 2.29, 30.82], [5.29, 2.3, 30.36], [-0.05, 6.91, 29.14], [2.62, 2.3, 28.32], [5.29, 2.3, 27.44], [-0.04, 6.91, 26.42], [2.63, 2.3, 25.5], [5.3, 2.3, 24.54], [-0.03, 6.92, 23.42], [2.63, 2.3, 22.7], [5.17, 2.29, 21.63], [3.96, 0.0, 20.57], [2.53, 2.28, 20.05], [5.87, 2.37, 18.77], [-1.38, 4.6, 30.82], [1.29, 4.6, 30.36], [-0.05, 2.3, 29.14], [-1.38, 4.6, 28.32], [1.29, 4.61, 27.44], [-0.04, 2.3, 26.42], [-1.37, 4.61, 25.5], [1.3, 4.61, 24.54], [-0.03, 2.29, 23.75], [-1.36, 4.6, 22.7], [1.35, 4.73, 21.63], [-0.03, 2.29, 21.1], [-1.3, 4.55, 20.06], [1.08, 4.12, 18.79], [2.62, 6.91, 30.82], [-2.71, 6.91, 30.36], [3.95, 4.6, 29.14], [2.62, 6.91, 28.32], [-2.71, 6.91, 27.44], [3.96, 4.61, 26.42], [2.63, 6.92, 25.5], [-2.7, 6.92, 24.54], [3.96, 4.61, 23.42], [2.63, 6.92, 22.7], [-2.64, 6.8, 21.63], [3.96, 4.6, 20.6], [6.64, 0.07, 20.04], [0.96, 0.43, 18.77]], "relaxed_positions_A": [[-0.01, 2.3, 7.58], [1.99, 1.15, 8.99], [1.99, 3.46, 10.37], [0.01, 2.28, 13.06], [2.03, 1.14, 14.32], [-3.83, 6.85, 15.8], [-0.01, 2.31, 16.79], [-2.01, 5.76, 7.58], [-0.01, 4.61, 8.99], [-0.01, 6.92, 10.37], [-2.02, 5.78, 13.13], [-0.04, 4.61, 14.32], [5.85, 3.31, 15.77], [-1.79, 5.45, 17.2], [3.99, 2.3, 7.58], [5.98, 1.15, 8.99], [5.98, 3.46, 10.37], [4.06, 2.29, 13.16], [6.01, 1.08, 14.33], [-0.0, 6.89, 15.8], [3.52, 2.19, 17.3], [1.99, 5.76, 7.58], [3.99, 4.61, 8.99], [3.99, 6.92, 10.37], [1.98, 5.69, 13.16], [4.0, 4.6, 14.36], [1.96, 3.62, 15.78], [2.12, 6.21, 17.32], [2.61, 2.29, 30.86], [5.28, 2.29, 30.4], [-0.05, 6.9, 29.19], [2.62, 2.29, 28.36], [5.28, 2.29, 27.48], [-0.04, 6.91, 26.47], [2.63, 2.29, 25.54], [5.29, 2.29, 24.59], [-0.04, 6.9, 23.61], [2.65, 2.29, 22.73], [5.22, 2.3, 21.64], [3.99, 0.0, 20.71], [2.63, 2.28, 20.04], [5.84, 2.38, 18.76], [-1.38, 4.59, 30.86], [1.28, 4.6, 30.4], [-0.05, 2.29, 29.19], [-1.38, 4.6, 28.36], [1.29, 4.6, 27.48], [-0.04, 2.29, 26.47], [-1.37, 4.6, 25.54], [1.3, 4.6, 24.59], [-0.04, 2.3, 23.73], [-1.37, 4.61, 22.71], [1.37, 4.69, 21.6], [-0.02, 2.32, 21.03], [-1.31, 4.62, 20.01], [1.11, 4.11, 18.76], [2.61, 6.9, 30.86], [-2.71, 6.9, 30.4], [3.95, 4.59, 29.19], [2.62, 6.9, 28.36], [-2.71, 6.91, 27.48], [3.96, 4.6, 26.47], [2.63, 6.91, 25.54], [-2.7, 6.91, 24.59], [3.97, 4.61, 23.58], [2.63, 6.9, 22.72], [-2.64, 6.85, 21.63], [3.98, 4.62, 20.71], [6.65, 0.05, 20.03], [1.02, 0.43, 18.78]], "largest_force_eV_per_A": 0.059}, "run_times": ["structure search with the learned potential PET-MAD and D3 (70 atoms): 98 s on 16 vCPUs (Intel Xeon).", "r²SCAN+rVV10 relaxation of a slab in our DFT code, 7 runs (28 to 70 atoms): 48 to 150 s each on 16 vCPUs (AMD EPYC, Intel Xeon).", "r²SCAN+rVV10 single point of a slab in our DFT code, 7 runs (28 to 70 atoms): 42 to 550 s each on 16 vCPUs (AMD EPYC, Intel Xeon)."]}